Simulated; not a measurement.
{"fragment": "H", "formula": "H", "face": "Mo(110)", "about": "Part of a network of reactions for the thermal atomic layer deposition of Mo on itself. The slab was cut from the crystal at rev-vdW-DF2's lattice (a = 3.149 Å), and is 6.7 Å thick, with its lowest 50% of atoms held. In rev-vdW-DF2's tests of this slab with Cl, CO and an adatom, a finer k-mesh than the energies' moved an energy of adsorption by up to 0.03 eV (1.5%), a wider cell (where the site was the same) by 0.02 eV (0.8%), and more held layers by 0.02 eV (0.9%), where the percentages are of those energies' mean size. ", "method": "Plane-wave PAW DFT. rev-vdW-DF2 made the structures and vibrations, from starts that learned potentials proposed, and r²SCAN+rVV10, optB88-vdW and RPBE are single points on those structures. optB88-vdW is close kin to rev-vdW-DF2, so their agreement shows little, and RPBE has no dispersion, so it binds large fragments too weakly. A star marks what is adsorbed. Each fragment is alone in its cell on a clean face, where a film that grows is crowded and rough. Energies are electronic, with no zero-point energy unless they say so. The slab is Mo64, with its lowest 32 atoms held, in a cell of 1.12 nm² by 20 Å, with a dipole correction. Its k-mesh is 2×2 shifted for structures and 3×3 for energies, which are extrapolated from a Gaussian smearing of 0.2 eV. Each energy had a search for lower electronic states. rev-vdW-DF2's also tested for a magnet, and the other methods have spin only where it found one. Free molecules and solids were relaxed in rev-vdW-DF2 too, in cells and meshes of their own, and each method has one cutoff for them and the slab. Atoms count as bonded within 1.22 times the sum of their covalent radii plus 0.1 Å, and hollows of different stacking aren't told apart. Wavenumbers are with the slab held still, so by the reduced mass the stretch of a bond to one of its atoms is too low, by up to about half where that atom is much the lighter.", "search": "The learned potential PET-MAD relaxed 32 starts, which were made by docking it at random sites. Another learned potential relaxed 48 more starts. DFT relaxed 2 of the proposed structures.", "known_errors": ["Against 9 binding energies of H, O and small molecules on Ru, Rh and Ir, derived from measurements, the mean absolute error was 0.33 eV (29% of the mean size) in rev-vdW-DF2, 0.49 (43%) in r²SCAN+rVV10, 0.33 (29%) in optB88-vdW and 0.29 (25%) in RPBE. In rev-vdW-DF2, all of them were too strong. RPBE's error is mostly that of NH₃ and two alkanes, which it binds too weakly or not at all. In rev-vdW-DF2, 7 differences between them of over 0.2 eV (0.61 on average) were 25% off, and 100% had the right sign. So rev-vdW-DF2 missed our pass mark (0.2 eV and 25%, with differences under 50% off and 85% right in sign). Trends between faces are barely tested. No measured case had a halogen, a precursor or a large ligand, or was on Mo or a compound.", "A random 75 early fragments were searched again, about three times as hard and from another seed. In rev-vdW-DF2 that found a state over 0.1 eV lower (3% of a mean formation energy) in 6 of them, by at most 0.8 eV. The larger ones among them had had about 50 to 65 starts on PET-MAD, where later ones have 112."], "formation_energy_eV": {"reaction": "0.5 H2(g) → H*", "rev-vdW-DF2": -0.7, "r²SCAN+rVV10": -0.81, "optB88-vdW": -0.67, "RPBE": -0.58, "range": "0.23 eV, 33% of their mean size (0.14 eV without RPBE)", "signs": "agree"}, "in_rev-vdW-DF2": {"bonded": "H to 3 Mo", "bonds_to_the_slab_Å": {"H1–Mo(s)": [1.93, 2.04, 2.04]}, "bader_charge_e": -0.46, "work_function_eV": {"clean": 4.84, "with_it": 4.84}, "d_band_centre_of_the_bonded_atoms_when_clean_eV": -0.21, "largest_move_of_a_slab_atom_Å": 0.04, "wavenumbers_cm-1": "751 804 1160", "structure_Å": "H1 0.00 0.00 1.11; Mo(s) 1.49 0.87 0.02; Mo(s) -0.32 -1.69 0.02; Mo(s) -1.29 0.91 0.01"}, "run_times": ["a search for a fragment's poses with the learned potential PET-MAD (65 atoms): 28 s on 16 vCPUs (AMD EPYC).", "relaxations with a learned potential, and not DFT (65 atoms): 3 s on one shared H100.", "rev-vdW-DF2 relaxation of a slab, 3 runs (64 to 65 atoms): 29 to 68 s each on 16 vCPUs (AMD EPYC).", "rev-vdW-DF2 single point on a slab, with a search for lower electronic states, 3 runs (64 to 65 atoms): 16 to 225 s each on 16 vCPUs (AMD EPYC).", "r²SCAN+rVV10 single point on a slab, with a search for lower electronic states, 2 runs (64 to 65 atoms): 113 to 127 s each on 16 vCPUs (AMD EPYC).", "optB88-vdW single point on a slab, with a search for lower electronic states, 2 runs (64 to 65 atoms): 31 to 41 s each on 16 vCPUs (AMD EPYC).", "RPBE single point on a slab, with a search for lower electronic states, 2 runs (64 to 65 atoms): 24 to 27 s each on 16 vCPUs (AMD EPYC).", "rev-vdW-DF2 force constants of an adsorbate by finite differences in the DFT code (65 atoms): 67 s on 16 vCPUs (AMD EPYC)."]}